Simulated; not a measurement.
{"property": "binding of a point defect to a dislocation", "host": "AlN", "host_structure": "wurtzite", "dislocation": "threading screw (c-type) dislocation", "burgers_vector": "[0001], 4.98 Å long", "line": "[0001]", "form": "a bonding from a further search", "defect": "Ti in place of Al", "series": ["Substitutes for Al, and its vacancy, at the threading screw (c-type) dislocation in AlN, by defect", "Ti in place of Al at the dislocations of AlN, by dislocation"], "definition": "The defect's energy in the perfect crystal less that at its best place found at the core, each over the same cell without it, so that a positive value means attraction. The defect is defined by the atoms added and removed, and may take any shape. The main value has the Fermi level at the middle of each method's own gap, and on each side the charge that HSE06 makes stable there, among those found. The cores' own bands keep their filling.", "cell": "A periodic cell of 672 atoms, 10.0 Å long along the line, has two straight dislocations of opposite sign. Each lies 19 Å from the nearest other, and the cell was strained to cancel its mean stress, except along the line. One dislocation takes the defect.", "method": "Plane-wave PAW DFT in our DFT code, at 0 K, with no vibrations or spin–orbit coupling. Every run has a cutoff of 330 eV (the middle of its fade, and below the program's default for many elements) and Gaussian smearing of 0.01 eV. r²SCAN relaxed the structures, at its own lattice. The values in HSE06 and a dielectric-dependent r²SCAN hybrid (23.6% exact exchange, which is 1/ε∞ in r²SCAN) are single points on those. Each supercell's energy follows our DFT code's search for lower electronic states, magnetic ones included. The reference is a perfect supercell of 672 atoms with the same length along the line. Forces are under 0.02 eV/Å, at the k-point (¼, ¼, ¼). Charged cells have Kumagai and Oba's correction, with r²SCAN's static permittivity (a mean of 8.2), and the two cells are aligned by the potential at the atoms farthest from the cores. A charge counts only where our own test finds its carriers bound to the defect, and not spread through the cell or along a core. A carrier that only a hybrid's own relaxation would trap is missed.", "search": "At the core the learned potential PET-MAD made 62 relaxations, from unlike sites and from random leaps. At each charge of the main search another learned potential relaxed 42 starts. DFT relaxed 15 structures: the lowest of those and some sites picked for their strain or bonding, and at other charges its own lowest. The perfect crystal was searched likewise, with 3 in DFT.", "known_errors": "This kind of calculation missed its small check against measurements. In Si, r²SCAN binds neutral O 44% and neutral B 90% more strongly than measured, and neutral Au 53% more weakly, though measurements average over sites. A weaker check of sites, mostly against images of nitride alloys, passed with 9 of 10: in eight cases in GaN, AlN and diamond (four from one experiment) r²SCAN puts the solute on the observed side of the core, as its size alone would, and in GaN it picks the dislocation that gathers more Al, but not the one that gathers more Mg. Binding energies in other hosts, and the charge levels, are unchecked. In 15 repeats, a cell with 1.8 times the atoms changed r²SCAN's binding by 0.025 eV (3%) on average, and by up to 0.08 eV (20%) for a charged dopant in GaAs. In 5, a longer line changed it by 0.016 eV (1%) on average. In 29 random cases, two searches from different seeds, one twice as wide and neither with exchanges of atoms, gave main values within 0.05 eV in 25. For a vacancy and an interstitial in SiC they differed by 0.6 and 0.7 eV (19 and 66%). In 6 cases the energy at some charge differed by over 0.1 eV, so the other charges and the levels are less sure. On 67 bindings in 14 semiconductors, r²SCAN in VASP differed by 0.024 eV (2%) on average, and at most by 0.18 eV (43%), for Cu in InP. That leaves out five in which VASP ended in another spin state, and those in which it gave no value. In 58 tests of r²SCAN, PBEsol and RPBE on small cells, these settings gave forces within 0.5% of those at 600 eV with the default cores.", "charge": {"at_the_core": 0, "in_the_perfect_crystal": 1}, "binding_energy_eV": {"r²SCAN": 1.28, "HSE06": 1.28, "dielectric-dependent r²SCAN hybrid": 1.5}, "agreement": "All find attraction. They span 0.22 eV, or 16% of their mean size.", "by_charge": {"+1": {"r²SCAN at the core": "3 N at 1.75–1.92 Å, 0.0 μB", "r²SCAN in the perfect crystal": "4 N at 1.91–1.93 Å, 0.0 μB", "binding_eV": {"r²SCAN": 1.22, "HSE06": 1.19}}, "0": {"r²SCAN at the core": "5 N at 2.05–2.51 Å, 1.0 μB", "r²SCAN in the perfect crystal": "4 N at 1.96–2.07 Å, 1.0 μB", "binding_eV": {"r²SCAN": 2.05, "HSE06": 2.02}}, "−1": {"r²SCAN at the core": "5 N at 2.16–2.46 Å, 0.0 μB", "r²SCAN in the perfect crystal": "4 N at 2.07–2.22 Å, 2.0 μB", "binding_eV": {"r²SCAN": 3.74, "HSE06": 3.45}}, "−2": {"r²SCAN at the core": "3 N at 2.00–2.33 Å, 1.0 μB, but not stable while the clean core is neutral, so the core itself may hold these carriers", "r²SCAN in the perfect crystal": "not calculated"}}, "charge_levels": {"about": "Transitions between the charges that count, in eV above the perfect crystal's valence edge, so with no shallow, hydrogen-like ones. HSE06 has only the charges that r²SCAN makes stable, or nearly so, in or near its gap, at the core or in the crystal. The core's are given only within the window in which the clean core stays neutral, as judged by the clean array's bands and by opening or forming a bond to trap two carriers, with like trials of one. Here it's narrowed by a deeper trap, which separate runs found by relaxing a guest's charged form without the guest.", "r²SCAN": {"crystal's_gap": 4.91, "in_the_perfect_crystal": {"+1/0": 3.23, "0/−1": 4.37}, "window": [1.14, 3.24], "at_the_core": {"+1/0": 2.39, "0/−1": 2.68}, "binding_eV_with_the_Fermi_level_at_the_window's_ends": [1.22, 2.61]}, "HSE06": {"crystal's_gap": 5.59, "in_the_perfect_crystal": {"+1/0": 3.54, "0/−1": 4.93}, "window": [1.78, 3.77], "at_the_core": {"+1/0": 2.71, "0/−1": 3.5}, "binding_eV_with_the_Fermi_level_at_the_window's_ends": [1.19, 2.29]}}, "by_place": {"about": "r²SCAN's binding at each unlike place that it relaxed, with the charge 0 there and in the perfect crystal.", "columns": ["x from the core's middle (Å)", "y", "the clean site's volume (% over the crystal's)", "nearest atoms", "binding (eV)"], "rows": [[1.0, -1.6, 18.8, "5 N at 2.05–2.51 Å", 2.05], [0.0, -1.0, 11.7, "3 N at 1.76–1.91 Å", 1.77], [-2.9, -0.8, 4.7, "4 N at 1.96–2.17 Å", 1.31], [-1.8, 2.1, -10.1, "4 N at 1.85–1.94 Å", 0.78], [9.3, 9.9, 0.1, "4 N at 1.96–2.07 Å", 0.04, "between the dislocations"]]}, "structures_in_r²SCAN": {"about": "Of the main states. Atoms are given in Å from the guest, with z along the line, and at the core y normal to {1-100}. The crystal's nearest neighbours are 1.89 Å apart. A Löwdin charge depends on its basis, and suits only a comparison of the two places.", "clean_core": {"period_ang": 9.96, "in_9.96_ang_of_line": {"rings_of_3_4_5_or_7_atoms": {"4": 4}, "atoms_without_their_four_usual_neighbours": {"Al bonded to 3 N": 4, "N bonded to 3 Al": 4}}, "shortest_and_longest_bonds_ang": {"Al–N": [1.75, 2.12]}, "least_and_greatest_bond_angle_deg": [82, 162]}, "at_the_core": {"ang_from_the_core's_middle": 1.9, "clean_site's_Voronoi_volume_percent_over_the_crystal's": 18.8, "clean_site's_neighbours": {"N": 3}, "electron's_potential_energy_at_the_clean_site_over_the_far_atoms'_eV": -1.42, "nearest_atoms": "5 N at 2.05–2.51 Å", "ang_off_its_site": 0.36, "host_atoms_that_moved_over_0.3_bonds": 0, "Lowdin_charge_e": 1.31, "moment_added_to_the_cell_muB": 1.0, "guest's_Hirshfeld_moment_muB": 0.87, "atoms": ["Ti 0.00 0.00 0.00", "N 1.93 0.70 -0.05", "N 0.49 -1.96 -0.76", "N 0.58 -0.06 2.14", "N -1.29 0.60 -1.81", "N -2.41 -0.27 0.64", "Al 1.97 0.62 -1.98", "Al -2.75 -0.27 -1.23", "Al 0.53 -1.96 2.29", "N -1.15 2.88 -0.38", "Al -1.09 -2.91 -0.51", "N 0.69 -0.37 -3.13", "Al -0.51 0.97 3.11", "N -0.97 -2.90 1.39"]}, "in_the_perfect_crystal": {"nearest_atoms": "4 N at 1.91–1.93 Å", "ang_off_its_site": 0.03, "host_atoms_that_moved_over_0.3_bonds": 0, "Lowdin_charge_e": 1.33, "moment_added_to_the_cell_muB": 0.0, "charge_correction_eV": 0.07, "atoms": ["Ti 0.00 0.00 0.00", "N -1.58 -0.92 -0.56", "N 0.00 1.83 -0.56", "N 1.59 -0.92 -0.56", "N 0.00 0.00 1.93", "N 0.00 0.00 -3.01", "Al -1.57 -0.91 -2.49", "Al 0.00 1.82 -2.49", "Al 1.57 -0.91 -2.49", "Al -1.58 -0.91 2.54", "Al 0.00 1.83 2.54", "Al 1.58 -0.91 2.54", "Al -1.58 2.72 0.05", "Al -3.15 0.01 0.05", "Al 1.59 2.72 0.05", "Al 3.15 0.01 0.05", "Al -1.56 -2.74 0.05", "Al 1.57 -2.74 0.05"]}}, "run_times": ["r²SCAN relaxation of the host alone in the dipole's cell, with a search for lower electronic states, in our DFT code (672 atoms): 553 s on 16 vCPUs (AMD EPYC).", "a search of a defect's sites and shapes, with the learned potential PET-MAD, 2 runs (672 atoms): 261 to 398 s each on 16 vCPUs (AMD EPYC).", "r²SCAN relaxation of the defect in the dipole's cell, with a search for lower electronic states, in our DFT code, 15 runs (672 atoms): 37 to 76 s each on one H100.", "relaxations with a learned potential, and not DFT, 7 runs (672 atoms): 7 to 19 s each on one shared H100.", "r²SCAN relaxation of the host after the guest has left, in the dipole's cell, with a search for lower electronic states, in our DFT code, 6 runs (672 atoms): 22 to 29 s each on one H100.", "HSE06 single point of the defect in the dipole's cell, with a search for lower electronic states, in our DFT code, 4 runs (672 atoms): 47 to 90 s each on one H100.", "HSE06 single point of the host alone in the dipole's cell, with a search for lower electronic states, in our DFT code (672 atoms): 37 s on one H200.", "r²SCAN relaxation of carriers that the clean core traps, in the dipole's cell, with a search for lower electronic states, in our DFT code, 11 runs (672 atoms): 645 to 8,561 s each on 16 vCPUs (AMD EPYC, Intel Xeon).", "r²SCAN relaxation of the host after the guest has left, in the dipole's cell, with a search for lower electronic states, in our DFT code, 3 runs (672 atoms): 529 to 1,340 s each on 16 vCPUs (AMD EPYC, Intel Xeon).", "HSE06 single point of carriers that the clean core traps, in the dipole's cell, with a search for lower electronic states, in our DFT code, 4 runs (672 atoms): 1,423 to 1,816 s each on 32 vCPUs (AMD EPYC 9755, Intel Xeon).", "dielectric-dependent r²SCAN hybrid single point of the defect in the dipole's cell, with a search for lower electronic states, in our DFT code (672 atoms): 123 s on one H100.", "dielectric-dependent r²SCAN hybrid single point of the host alone in the dipole's cell, with a search for lower electronic states, in our DFT code (672 atoms): 53 s on one H200.", "r²SCAN relaxation of the host alone in the perfect supercell, with a search for lower electronic states, in our DFT code (672 atoms): 371 s on 16 vCPUs (AMD EPYC).", "r²SCAN relaxation of the defect in the perfect supercell, with a search for lower electronic states, in our DFT code, 3 runs (672 atoms): 30 to 48 s each on one H100.", "HSE06 single point of the defect in the perfect supercell, with a search for lower electronic states, in our DFT code, 3 runs (672 atoms): 61 to 91 s each on one H100.", "HSE06 single point of the host alone in the perfect supercell, with a search for lower electronic states, in our DFT code (672 atoms): 45 s on one H200.", "dielectric-dependent r²SCAN hybrid single point of the defect in the perfect supercell, with a search for lower electronic states, in our DFT code (672 atoms): 57 s on one H100.", "dielectric-dependent r²SCAN hybrid single point of the host alone in the perfect supercell, with a search for lower electronic states, in our DFT code (672 atoms): 54 s on one H200."]}